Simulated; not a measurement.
{"formula": "MgGaF5", "space_group": "C222_1", "property": "point defect", "of": {"defect": "O on F's site", "site": ["F", "4a", 0.6626, 0, 0]}, "method": {"name": "r²SCAN supercell at one k-point, searched from several starting structures in PBEsol, corrected for its size, and set against HSE06's band edges", "program": "VASP 6.6.1, with our DFT code for the band edges and the permittivity, and pydefect 0.10.1 for the correction", "known_error": "Twenty-four acceptors' levels were 0.26 eV from measured ones on average, and mostly too deep; formation energies were 0.5 eV off for Schottky and Frenkel pairs, nearly all in halides, and a like calculation of neutral oxygen vacancies was 0.8 eV off."}, "notes": ["The remaining notes are on the crystal's structure and ground state.", "The gap of a halide in r²SCAN is typically 25 to 35% too narrow, by our tests."], "caution": "Some of these results are doubtful; see the notes after them.", "structure": {"cell": {"a": 4.744, "b": 14.141, "c": 4.575}, "sites": [["Mg", "4b", 0, 0.1887, 0.25], ["Ga", "4b", 0, 0.4083, 0.25], ["F", "4a", 0.6626, 0, 0], ["F", "8c", 0.1716, 0.3026, 0.0338], ["F", "8c", 0.1953, 0.1018, 0.9973]], "relaxed_in": "r²SCAN", "starting_structure": "a calculated one, made by putting other elements into a structure from the Materials Project or the Crystallography Open Database and relaxing it with the learned potential PET-OMat"}, "values": {"host_band_gap_eV": 8.34, "stable_charges": [1, 0, -1], "transition_levels": [{"charges": "+1/0", "above_valence_band_eV": 1.8, "below_conduction_band_eV": 6.53}, {"charges": "0/-1", "above_valence_band_eV": 4.41, "below_conduction_band_eV": 3.93}], "formation_energy_with_fermi_level_at_valence_band_top_eV": {"+1": 0.01, "0": 1.81, "-1": 6.22}, "formation_energy_with_fermi_level_in_mid_gap_eV": 1.81, "growth_for_these_energies": {"favours_the_defect": "most", "chemical_potentials_from_elements_at_0_K_eV": {"O": -1.1, "F": -2.68}, "in_equilibrium_with": ["the phases into which the crystal would decompose, in its place", "O₂ gas at 1000 K and 1 bar", "solid GaF₃ from the Materials Project", "solid Ga₂O₃ from the Materials Project"]}, "unpaired_electrons": {"+1": 2, "0": 1, "-1": 0}, "capture_of_a_carrier": {"charge_before": -1, "captures": "hole", "zero_phonon_line_eV": 4.41, "relaxation_energy_eV": 1.78, "mean_phonon_energy_meV": 55, "huang_rhys_factor": 32.3, "classical_barrier_to_nonradiative_capture_eV": 0.97, "emission_peak_if_radiative_eV": 2.63, "emission_width_at_300_K_eV": 0.83}}, "ground_state": {"method": "r²SCAN", "program": "our DFT code", "energy_above_hull_meV_per_atom": 17, "magnetic_order": "none"}, "notes_on_the_results": {"notes": ["Charges from +1 to −1 were calculated, in a supercell of 84 atoms whose images lie 10.0 Å apart. There, at one mean-value k-point, away from Γ, VASP relaxed 13 defect structures with PBEsol, and then, with r²SCAN, the best at each charge that the defect held. A relaxation stops, often at its first step in the second functional, once it is predicted to gain under 4 meV more in the first or 8 meV in the second, and that gain is counted. One that runs out of steps may have up to 50 meV left. The size correction (after Kumagai and Oba) uses a static permittivity of 5.5 to 6.5 by axis. Of three sites it is on the one that is lowest at a charge of −1, by 0.15 and 0.96 eV in PBEsol. Its other charges were started only there, and on another site its levels may differ.", "Aligned by the mean electrostatic potential, HSE06's valence-band top lies 1.14 eV below r²SCAN's, and its conduction-band bottom 0.41 eV above r²SCAN's, whose gap is 6.79 eV with the supercell's settings. Unless it is said below, a deep level stays put while those edges move, so its depth changes by that edge's shift.", "At a charge of −1, it has 2 Ga at 1.77 Å, where F had 2 Ga at 1.89 Å. At a charge of 0, with one unpaired electron and 89% of the atoms' spin on one O, it has 2 Ga at 1.92 Å, where F had 2 Ga at 1.89 Å. At a charge of +1, with two unpaired electrons and 81% of the atoms' spin on one O, it has 2 Ga at 2.11 Å and 4 F at 2.51 to 2.55 Å, where F had 2 Ga at 1.89 Å and 2 F at 2.64 Å.", "These energies put the crystal 17 meV per atom above its competing phases of other formulas, which is within the functional's error, so it is taken as level with them, which narrows the chemical potentials' range or fixes them.", "At a charge of −1 the defect can capture a hole from the valence-band top, which frees 4.41 eV. The atoms then move, by 2.8 amu^½ Å in mass-weighted distance, and give 1.78 eV to phonons, so the emission peaks at 2.63 eV. Of that relaxation, 0.62 eV is the correction for the cell's size, mostly for the ions' polarisation beyond it. The motion and its forces are only those within the cell. By the forces that set off that motion, the phonons' mean energy is 55 meV, and so the Huang–Rhys factor is 32. That makes the band 0.74 eV wide at half its height in the cold, and 0.83 eV at 300 K. The two states' parabolas cross 0.97 eV up, which is the classical barrier to capture without light. Any error in HSE06's gap passes into these energies. Stiff modes rule the phonons' mean energy, so the Huang–Rhys factor is a lower bound. The hole is taken from its band's edge, though by this method it first traps itself in this crystal, by 1.87 eV, which would lower the zero-phonon line by as much. In our tests in GaN, this method's emission peaks were 0.15 to 0.9 eV too low.", "F₂ and O₂ are taken as no richer than at 1000 K and 1 bar, and all else is at 0 K. With the Fermi level less than 2.12 eV below the conduction-band bottom its energy is below zero, so it would form until it had pushed the Fermi level back.", "By this method, the last hole at a charge of +1 is bound hardly more deeply, if at all, than one that traps itself in the perfect crystal, which gains 1.87 eV with its self-interaction avoided. So it may belong or pass to the host, and that charge may not be stable. Each charge's spin was chosen at a k-point that splits degenerate levels, and in PBEsol unless another came close there, so a higher one may be the true one. Only the nearest neighbours are listed, so longer bonds may be left out. HSE06 often makes so wide a gap too narrow, by a few tenths of an eV or, in the widest, by over 2 eV, so levels may lie further from one edge or both than is given, and one just inside the true gap may be missed. The edges' error also passes into the formation energies of charged states, and of those with a shallow or localised carrier."]}, "run_times": {"this_property": ["Our DFT code, r²SCAN single point (14 atoms, 75 k-points): 11 s on 4 vCPUs (Intel Xeon).", "Our DFT code, HSE06 single point (14 atoms, 36 k-points): 16 s on 16 vCPUs (AMD EPYC).", "Our DFT code, r²SCAN single point with band energies (14 atoms, 144 k-points, bands at 4 k-points): 12 s on 4 vCPUs (AMD EPYC).", "Our DFT code, r²SCAN DFPT Γ-point phonons, permittivity and Born charges with their ground state (14 atoms, 75 k-points, further k-points of its own for the field's response): 27 s on 16 vCPUs (AMD EPYC).", "pydefect, finite-size charge corrections, 13 runs: 2 to 3 s each on 4 vCPUs (AMD EPYC), summing to 32 s.", "Its runs, timed or not, include those on the perfect crystal, and any on an element, but not those behind its hull of competing phases."]}}